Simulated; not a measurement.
{"formula": "Gd2Cu2O2TeS", "space_group": "P4mm", "property": "electric field gradients and quadrupole couplings", "method": {"name": "r²SCAN", "program": "dft", "known_error": "In our tests on 74 crystals, none a known magnet or with a U, 83 quadrupole couplings lay typically 10% from the measured ones, but small ones can be far off, and in four salts with nearly degenerate d orbitals Fe's Mössbauer splittings were mostly 1.6 to 3 times too large."}, "notes": ["The gradients are for atoms at rest. Vzz is the tensor's principal value of largest size. A coupling is the size of eQVzz/h, for the isotope's tabulated quadrupole moment Q (Stone, IAEA, INDC(NDS)-0833, 2021). A site's number counts its element's sites in the structure's order.", "Spin–orbit coupling is left out, which can move the gradients at and beside Gd and Te. In our tests it moved some heavy elements' by next to nothing, and Bi's in Bi₂Se₃ by over half.", "The gradient at Gd1 and Gd2 is less sure than the known error says: in our tests on three metals, Gd's was 0.4 to 1.6 times the measured one.", "The gradients are those of the magnetic state, whose order, uneven filling of the orbitals or slight distortion can give a site a gradient or an asymmetry that the structure's symmetry forbids. Where it makes a site's atoms differ, the largest is given. An NQR line leaves out the hyperfine field of that order, which would split it.", "The remaining notes are on the crystal's structure and ground state.", "The gap in r²SCAN is typically 20 to 30% too narrow, by our tests.", "With spin–orbit coupling a gap in r²SCAN is usually too narrow, so it needn't be nearer the real one than the gap without.", "r²SCAN can choose the wrong magnetic order, or give one to a crystal that really has none."], "caution": "Some of these results are doubtful; see the notes after them.", "structure": {"cell": {"a": 3.935, "c": 8.887}, "sites": [["Gd", "1a", 0, 0, 0], ["Gd", "1b", 0.5, 0.5, 0.257], ["Cu", "2c", 0.5, 0, 0.6767], ["O", "2c", 0.5, 0, 0.1288], ["Te", "1a", 0, 0, 0.4706], ["S", "1b", 0.5, 0.5, 0.8233]], "relaxed_in": "r²SCAN", "starting_structure": "a calculated one from the Open Quantum Materials Database"}, "values": {"sites": {"Gd1": {"Vzz_1e21_V_per_m2": 13.5, "asymmetry": 0.0, "isotope": "155Gd", "quadrupole_coupling_size_MHz": 415, "highest_NQR_line_MHz": 208}, "Gd2": {"Vzz_1e21_V_per_m2": 13.8, "asymmetry": 0.0, "isotope": "155Gd", "quadrupole_coupling_size_MHz": 425, "highest_NQR_line_MHz": 212}, "Cu": {"Vzz_1e21_V_per_m2": 1.82, "asymmetry": 0.58, "Vzz_axis": "at right angles to c", "isotope": "63Cu", "quadrupole_coupling_size_MHz": 9.66, "highest_NQR_line_MHz": 5.1}, "O": {"Vzz_1e21_V_per_m2": 0.7, "asymmetry": 0.89, "isotope": "17O", "quadrupole_coupling_size_MHz": 0.434, "highest_NQR_line_MHz": 0.117}, "Te": {"Vzz_1e21_V_per_m2": 16.8, "asymmetry": 0.0}, "S": {"Vzz_1e21_V_per_m2": -3.2, "asymmetry": 0.0, "isotope": "33S", "quadrupole_coupling_size_MHz": 5.37, "highest_NQR_line_MHz": 2.68}}}, "ground_state": {"method": "r²SCAN", "program": "dft", "energy_above_hull_meV_per_atom": 76, "magnetic_order": "ferrimagnetic", "kind_of_order_is_decided_in_this_method": false}, "notes_on_the_results": {"notes": ["By Löwdin's projections, Cu's d orbitals hold 9.83 electrons, and dxy + dx²−y² − (dxz + dyz)/2 − dz² is 0.00, with z along the axis of Vzz. These counts move charge from anions to cations, so they compare only between sites with like neighbours, and to about 0.03 electron. A positive imbalance makes Vzz more positive, but uneven p orbitals, which aren't counted, often outweigh it.", "Where the asymmetry is near 1, Vzz's sign and axis say little.", "The remaining notes are on the crystal's structure and ground state.", "The magnetic order is undecided, since the lowest states are too close to rank with confidence. Its opposed Gd moments are equal, as in an antiferromagnet, and it counts as ferrimagnetic only because no symmetry relates their sites."]}, "run_times": {"this_property": ["r²SCAN single point with electric field gradients (8 atoms, 392 k-points, spin-polarised): 2.3 min on 4 vCPUs (Intel Xeon).", "r²SCAN single point (8 atoms, 392 k-points, spin-polarised): 2.3 min on 4 vCPUs (Intel Xeon).", "Together these used 18 vCPU-minutes."]}}